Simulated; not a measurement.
{"kind": "the pinning of a ferroelectric domain wall by a point defect", "material": "Hf₀.₅Zr₀.₅O₂ (ordered, in planes that alternate along c)", "phase": "the polar orthorhombic phase (Pca2₁), with its long axis a, its polar and spacer layers of oxygen stacked along b, and its polar axis c. Its non-polar parent is taken as the cubic fluorite", "condition": "on its own relaxed lattice", "wall": "180° wall on (110), with the tetragonal pattern reversed and the polar layers in register", "domains": "B is A under the operation (a,b,−c) about a cation's site of the cubic fluorite. The tetragonal pattern is the oxygen columns' alternating shift along a.", "route": "As the wall moves, the threefold oxygens pass through the cations' plane, into the next tetrahedron along c.", "defect": "Zr in place of Hf, neutral", "site": "at (0.5, 0.5, 0) of the non-polar parent's cell", "method": "Plane-wave PAW DFT at 0 K, with no applied field and no zero-point energy, in our DFT code, whose builds are named with the runs below. The main method is r²SCAN+rVV10, on whose forces the structures were relaxed. The periodic cell has 216 sites and two walls, and is 33 Å long. Its vectors are held at the clean cell's, midway through a step. The defect repeats every 8.9 Å along the wall, one to 74 Å², and every energy is for that area. One wall was put at 4 places, 3.6 Å apart. At each, the defect began on its own site, wherever the switching had carried that, and its diffusion wasn't searched. Deep in a domain the defect lies 10.0 Å or more from either wall. Each time DFT relaxed it, the learned potential PET-MAD then relaxed 11 shaken copies, and DFT tried the lowest other forms that it found, and those from the wall's other places, if any. PET-MAD also relaxed up to 10 starts each time with one nearby oxygen moved by about 1 Å. DFT tried up to three low forms from those, and any like forms from the other places, short of a hop, which lowered none of the structures. A wall's stated distance leaves out any slide or lean of under a fifth of a step. At its lowest place, the host's moves and any empty site count from a clean cell whose wall lies only about there, which can shift them by 0.1 Å or more. A climbing elastic band joins each place to the next. It began on the clean wall's path, and on another too where PET-MAD found a lower one from other orders of the moving rows. The values in r²SCAN, PBEsol, LDA and HSE06 are single points on the main method's structures, stretched to each one's own lattice, which tend to agree better than separate relaxations would. Our DFT code's energies are on a shifted 2×2×1 k-mesh, at a cutoff of 540 eV (510 in HSE06). Its search for lower electronic states was on for each of those points, which were closed shells, without spin.", "numerical_checks": "For 55 cases in AlN, GaN and ZnO, a cell of 1.5 or 2 times the area, with longer columns, changed 54 bindings by 0.012 eV on average (7% of their mean size, and 0.15 eV at most, though some under 0.04 eV rose by half or more), and one by 0.22 eV, or 46% (GaN's N vacancy with a charge of +3, which took another form in the wider cell). But the barrier through the defect, less the clean wall's, fell in 46 of the 47 that have one, on average by about 100% of its mean size, and in nine enough to change its sign. For three defects in PbTiO₃, at 2.25 times the area, those two changes were 27% and 87%. For six at HfO₂'s Pbca wall, at twice the area, they were 7% and 104%, and for a charged vacancy the second changed sign. At another of HfO₂'s (010) walls three bindings fell by 8 to 38%, most for a charged vacancy that had held the wall partway through a step. So barriers, and such bindings, hold only for the cell that is named. Other walls of fluorites, and the niobates, hadn't been compared so. In 16 cases VASP's bindings on the same structures differed by 4% on average. Three times as many shaken copies changed none of 15 defects in AlN, HfO₂ and PbTiO₃ by over 1 meV, but shakes can miss a lower form altogether. Only fluorites can have had such starts, and the method says if they did. ", "series": ["The 180° wall on (110), with the tetragonal pattern reversed and the polar layers in register, moving so that the threefold oxygens pass through the cations' plane, into the next tetrahedron along c, in Hf₀.₅Zr₀.₅O₂ (ordered, in planes that alternate along c), on its own relaxed lattice, with a defect at (0.5, 0.5, 0) of the non-polar parent's cell, in a supercell of 216 sites, changing the defect", "The 180° wall on (110), with the tetragonal pattern reversed and the polar layers in register, moving so that the threefold oxygens pass through the cations' plane, into the next tetrahedron along c, with Zr in place of a cation, neutral, at (0.5, 0.5, 0) of the non-polar parent's cell, in a supercell of 216 sites, changing the crystal"], "lab_check": "No measured wall energy, barrier or binding energy was found for HfO₂ or ZrO₂, so these values are unchecked. Of the first twelve 180° walls calculated in Hf₀.₅Zr₀.₅O₂, the main method's lowest is the one that is locally Pbca, which is the one that has been imaged (PMC8814215). That is a weak test, since earlier calculations agree. A preprint's line scans find more La at two of HfO₂'s walls than in the domains (arXiv:2603.15041), and our mark, set beforehand, was that La paired with a vacancy binds by over 0.05 eV at more than half of the walls. It does so at four of the six that were calculated, one of them by only 0.07 eV, and the other two give no binding, since the vacancy hops. That too is weak, as it tests only a sign, and our rule for telling a hop was settled after those runs.", "doubts": ["Some of these results are doubtful; see the notes after them."], "frame": "The wall lies in the xy plane, with the domain A above it and B below, and a step moves it upwards, so that B grows. From the non-polar parent, A's cations are shifted against its anions towards +x, and B's towards −x, and at a 90° wall both towards +z as well. A row is a line of atoms along x.", "meanings": "The binding energy is how far the lowest of the wall's places lies below the defect deep in the domain that it prefers. It's about zero or negative for a defect that repels the wall. The highest climb is the largest rise from any place to a later one as the wall passes, where steps beyond those calculated are taken to have the clean barrier.", "binding_energy_eV": {"r²SCAN+rVV10": 0.027, "r²SCAN": 0.025, "PBEsol": 0.022, "LDA": 0.024, "HSE06": 0.02}, "energy_deep_in_B_less_that_deep_in_A_eV": {"r²SCAN+rVV10": 0.0, "r²SCAN": -0.001, "PBEsol": -0.001, "LDA": -0.001, "HSE06": -0.001}, "clean_wall's_barrier_eV": {"r²SCAN+rVV10": 0.245, "r²SCAN": 0.262, "PBEsol": 0.256, "LDA": 0.257, "HSE06": 0.283}, "barrier_of_the_step_through_the_defect_upwards_and_downwards_eV": {"r²SCAN+rVV10": [0.231, 0.266], "r²SCAN": [0.248, 0.28], "PBEsol": [0.242, 0.271], "LDA": [0.244, 0.275], "HSE06": [0.271, 0.297]}, "highest_climb_to_pass_the_defect_upwards_and_downwards_eV": {"r²SCAN+rVV10": [0.273, 0.273], "r²SCAN": [0.287, 0.288], "PBEsol": [0.278, 0.279], "LDA": [0.281, 0.282], "HSE06": [0.303, 0.305]}, "agreement": "The methods agree on the sign of the defect's binding energy to the wall, and span 26% of the largest value. Every method puts the barrier of the step through the defect, as the mean of its two directions, less the clean wall's within 0.02 of zero. The methods agree on the sign of the highest climb to pass the defect, in the harder direction, less the clean wall's barrier, and span 25% of the largest value.", "as_the_wall_passes": {"states": ["defect deep in A", "wall 6.4 Å below the defect", "top of band 1", "wall 2.8 Å below the defect", "top of band 2", "wall 0.9 Å above the defect", "top of band 3", "wall 4.5 Å above the defect", "defect deep in B"], "energies_eV": {"r²SCAN+rVV10": [0.0, 0.004, 0.236, 0.007, 0.238, -0.028, 0.238, -0.005, 0.0], "r²SCAN": [0.0, 0.004, 0.25, 0.007, 0.254, -0.026, 0.254, -0.006, -0.001], "PBEsol": [0.0, 0.003, 0.244, 0.006, 0.248, -0.023, 0.249, -0.005, -0.001], "LDA": [0.0, 0.004, 0.243, 0.006, 0.25, -0.025, 0.249, -0.004, -0.001], "HSE06": [0.0, 0.003, 0.271, 0.005, 0.276, -0.021, 0.277, -0.006, -0.001]}}, "in_r²SCAN+rVV10": {"clean_wall_energy_mJ_per_m2": 163, "single_domain": {"lattice_Å": {"a": 5.251, "b": 5.039, "c": 5.063}, "change_of_polarisation_as_the_wall_passes_by_Berry_phases_µC_per_cm2": 134.4}, "deep_in_A": {"Zr in place of Hf": {"distances_to_the_nearest_counter_ions_Å": [2.04, 2.13, 2.14, 2.15, 2.15, 2.24, 2.25, 3.28], "Bader_charge": 2.69}, "furthest_move_of_a_host_atom": "O, by 0.02 Å"}, "deep_in_B": {"Zr in place of Hf": {"distances_to_the_nearest_counter_ions_Å": [2.04, 2.13, 2.14, 2.15, 2.15, 2.24, 2.25, 3.28], "Bader_charge": 2.69}, "furthest_move_of_a_host_atom": "O, by 0.02 Å"}, "at_the_lowest_of_the_wall's_places": {"Zr in place of Hf": {"distances_to_the_nearest_counter_ions_Å": [2.03, 2.08, 2.14, 2.16, 2.23, 2.25, 2.29, 3.12], "Bader_charge": 2.68}, "furthest_move_of_a_host_atom": "O, by 0.02 Å"}}, "from_the_last_filled_level_to_the_first_empty_one_on_the_k-mesh_deep_in_A_deep_in_B_and_at_the_lowest_place_eV": {"r²SCAN+rVV10": [4.59, 4.58, 4.58], "HSE06": [5.71, 5.7, 5.7], "with_the_walls_and_no_defect": {"r²SCAN+rVV10": 4.6, "HSE06": 5.71}}, "structure_in_r²SCAN+rVV10": {"about": "The atoms within 3.9 Å of the defect at the lowest of the wall's places, in Å from it.", "atoms": ["Zr 0.000 0.000 0.000", "O -0.191 -1.873 0.760", "O 0.627 0.625 1.880", "O 1.323 -0.432 -1.626", "O -1.165 1.814 -0.179", "O -1.199 -0.458 -1.818", "O 1.356 1.774 -0.279", "O -2.089 -0.275 0.887", "O 2.977 -0.274 0.879", "Zr -2.461 1.651 1.567", "Zr -2.451 1.338 -1.912", "O -0.546 1.663 -2.973", "Zr 2.606 1.654 1.567", "Hf 0.187 3.487 0.122", "Hf 0.102 -0.307 -3.491", "Zr 2.612 1.341 -1.916", "O 2.151 -2.801 -0.205", "Zr -2.276 -2.137 1.680", "O -0.470 -3.166 -1.696", "Hf 0.148 0.029 3.750", "Hf 0.186 -3.796 0.122", "Zr -2.425 -2.167 -2.062", "Zr 2.791 -2.136 1.678"]}, "notes_on_the_results": {"doubts": ["The clean barrier in this cell is 20% above that of the same wall in its narrowest cell, for equal areas."]}, "run_times": ["r²SCAN+rVV10 relaxation of the unit cell in our DFT code, with starts or steps proposed by the learned potential PET-MAD, and its Berry phases (12 atoms): 55 s on 8 vCPUs (AMD EPYC).", "r²SCAN+rVV10 relaxations and elastic bands of a clean wall in our DFT code, with starts or steps proposed by the learned potential PET-MAD and a rough term for long-range fields (108 atoms): 1,569 s on 16 vCPUs (AMD EPYC).", "r²SCAN+rVV10 single points in our DFT code, with a search for lower electronic states, 3 runs (108 to 216 atoms): 423 to 6,718 s each on 16 vCPUs (AMD EPYC, Intel Xeon).", "r²SCAN+rVV10 relaxations and elastic bands of the clean wall in the defect's cell, in our DFT code, with starts or steps proposed by the learned potential PET-MAD (216 atoms): 3,221 s on 32 vCPUs (AMD EPYC).", "r²SCAN+rVV10 relaxations of the defect with the wall at one place, in our DFT code, with starts or steps proposed by the learned potential PET-MAD, 6 runs (216 atoms): 180 to 533 s each on 16 vCPUs (AMD EPYC, Intel Xeon).", "r²SCAN+rVV10 relaxations in our DFT code, where the defect's forms at the wall's places differed, from each other's: 12 s on 16 vCPUs (Intel Xeon).", "a search by the learned potential PET-MAD for forms of the defect with one anion moved far, and r²SCAN+rVV10 relaxations in our DFT code of any low ones, 6 runs: 111 to 161 s each on 16 vCPUs (AMD EPYC, Intel Xeon).", "r²SCAN+rVV10 elastic bands of one step of the wall, in our DFT code, with starts or steps proposed by the learned potential PET-MAD, 3 runs (216 atoms): 2,841 to 8,398 s each on 16 vCPUs (Intel Xeon).", "r²SCAN relaxation of the unit cell in our DFT code, with starts or steps proposed by the learned potential PET-MAD, and its Berry phases (12 atoms): 61 s on 8 vCPUs (AMD EPYC).", "r²SCAN single points in our DFT code, with a search for lower electronic states, 2 runs (216 atoms): 948 to 2,649 s each on 16 vCPUs (AMD EPYC, Intel Xeon).", "PBEsol relaxation of the unit cell in our DFT code, with starts or steps proposed by the learned potential PET-MAD, and its Berry phases (12 atoms): 62 s on 8 vCPUs (AMD EPYC).", "PBEsol single points in our DFT code, with a search for lower electronic states, 2 runs (216 atoms): 620 to 627 s each on 16 vCPUs (AMD EPYC).", "LDA relaxation of the unit cell in our DFT code, with starts or steps proposed by the learned potential PET-MAD, and its Berry phases (12 atoms): 55 s on 8 vCPUs (AMD EPYC).", "LDA single points in our DFT code, with a search for lower electronic states, 2 runs (216 atoms): 319 to 1,658 s each on 16 vCPUs (Intel Xeon).", "HSE06 relaxation of the unit cell in our DFT code, with starts or steps proposed by the learned potential PET-MAD (12 atoms): 60 s on 8 vCPUs (AMD EPYC).", "HSE06 single points in our DFT code, with a search for lower electronic states (216 atoms): 140 s on one H100.", "HSE06 single points in our DFT code, with a search for lower electronic states (216 atoms): 8,952 s on 32 vCPUs (AMD EPYC)."]}